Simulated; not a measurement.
{"formula": "BaSn2Sb2", "space_group": "R-3m", "property": "Bader charges", "method": {"name": "r²SCAN+rVV10, with Bader's analysis of the density", "program": "our DFT code", "known_error": "In our tests on over 100 crystals, our DFT code's and VASP's mean charges of an element differed by 0.01 e in the median, and by about 0.3 e at most, in perchlorates, where our DFT code's match a calculation with all the electrons."}, "notes": ["A Bader charge is not an oxidation state: in a salt it's usually smaller, and in an alloy it also counts how the atoms share the space.", "Our own script averages the atoms' charges, and gives any maximum of the density on a bond between two like atoms of a non-metal or metalloid to those atoms.", "Electrons between the atoms, as in an electride, count as an atom's unless the density has a maximum there.", "The values leave out spin–orbit coupling.", "The remaining notes are on the crystal's structure and ground state.", "The ground state's two gaps alone don't show whether spin–orbit coupling has inverted the bands."], "caution": "The crystal's structure or ground state is in some doubt; see the notes after the results.", "structure": {"cell": {"a": 4.494, "c": 33.429}, "sites": [["Ba", "3a", 0, 0, 0], ["Sn", "6c", 0, 0, 0.4454], ["Sb", "6c", 0, 0, 0.2646]], "relaxed_in": "r²SCAN+rVV10", "starting_structure": "a calculated one from the Alexandria database"}, "values": {"mean_charges_e": {"Ba": 1.23, "Sn": 0.35, "Sb": -0.97}, "mean_basin_volumes_Å3": {"Ba": 29.7, "Sn": 39.4, "Sb": 42.4}}, "ground_state": {"method": "r²SCAN+rVV10", "program": "our DFT code", "energy_above_hull_meV_per_atom": 106, "magnetic_order": "none"}, "notes_on_the_results": {"notes": ["The remaining notes are on the crystal's structure and ground state.", "Another structure of this formula, one from Alexandria in space group R-3m too but 13% smaller in volume, lies 105 meV per atom below the crystal.", "The ground state's bands, in r²SCAN+rVV10, touch or overlap only slightly, and that functional can close a real gap."]}, "run_times": {"this_property": ["Our DFT code, r²SCAN+rVV10 single point with Bader charges (5 atoms, 242 k-points): 16 s on 4 vCPUs (AMD EPYC)."]}}